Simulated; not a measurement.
{"formula": "CdH2SCl2", "space_group": "Cmc2_1", "property": "spin–orbit splittings at the band edges", "method": {"name": "r²SCAN with spin–orbit coupling", "program": "dft", "known_error": "In our tests on 11 semiconductors with no atom heavier than tellurium, r²SCAN's split-off energies were typically 5% under the measured ones (in Carrier and Wei, arXiv:cond-mat/0403409), while its gaps are usually too narrow, and its spin splittings have had only one test against measurement (Sakano et al., arXiv:1205.3005)."}, "notes": ["The bands, and so the gap, were made self-consistent with spin–orbit coupling, with no atom moved.", "Coordinates of k are in the reciprocal axes of the conventional cell.", "The remaining notes are on the crystal's structure and ground state.", "The gap in r²SCAN+rVV10 is typically 20 to 30% too narrow, by our tests."], "values": {"r²SCAN_gap_without_the_coupling_eV": 3.98, "r²SCAN_gap_with_the_coupling_eV": 3.98, "valence_top_at": "near k = (0, 0.54, 0)", "conduction_bottom_at": "Γ", "valence_spin_splitting_meV": 3, "conduction_spin_splitting_meV": 0, "conduction_spin_splitting_coefficient_α_eV_Å": "under 0.05"}, "structure": {"cell": {"a": 10.149, "b": 7.055, "c": 6.347}, "sites": [["Cd", "4a", 0, 0.1132, 0], ["H", "8b", 0.097, 0.3174, 0.3965], ["S", "4a", 0, 0.389, 0.273], ["Cl", "8b", 0.167, 0.1139, 0.6962]], "relaxed_in": "r²SCAN+rVV10", "starting_structure": "a calculated one from the Alexandria database"}, "ground_state": {"method": "r²SCAN+rVV10", "program": "dft", "energy_above_hull_meV_per_atom": 38, "magnetic_order": "none"}, "notes_on_the_results": {"notes": ["Without the coupling, neither edge is a threefold level that lies clear of the other bands, so no split-off energy is given.", "Spins at the valence edge: the band's two branches lie 3.4 meV apart. The edge is a valley away from the k-points at which time reversal makes them meet, so it has no linear coefficient.", "Spins at the conduction edge: the band's two branches lie within 1 meV of each other. Near Γ they have no splitting that is linear in k, or one with a coefficient under 0.05 eV Å. The fit gives about 0.013, which is too small to be resolved here."]}, "run_times": {"this_property": ["r²SCAN single point, 2 runs (12 atoms): 9 s (48 k-points) and 18 s (180 k-points) on 4 vCPUs (Intel Xeon).", "r²SCAN single point with band energies, 2 runs (12 atoms, 48 k-points): 11 s (bands at 11 k-points) and 24 s (bands at 71 k-points) on 4 vCPUs (Intel Xeon).", "r²SCAN+SOC single point with band energies (12 atoms, 48 k-points, with a search for the band edges over many further k-points): 42 s on 16 vCPUs (Intel Xeon).", "Together these used 15 vCPU-minutes."]}}